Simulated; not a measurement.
{"formula": "Ba4RhAuCl2", "space_group": "P2/m", "property": "orbital make-up of the electronic states", "method": {"name": "r²SCAN+rVV10, with Löwdin's projections of the states", "program": "our DFT code", "known_error": "In our tests on 61 crystals, our DFT code and VASP agreed within 0.05 eV on a centre and 1 point on a share nine times in ten, but another choice of orbitals often changes a share by 10 to 60% of itself, and typically moves a centre by 0.1 eV, or by 0.3 for an early metal's d and 0.7 for a metal's p."}, "notes": ["Our DFT code projects the states on free atoms' orbitals, made orthogonal by Löwdin's method, and our own script averages over energy, so counts and shares are approximate.", "The values leave out spin–orbit coupling."], "caution": "The crystal's structure or ground state is in some doubt; see the notes after the results.", "values": {"filled_shells": null, "shares_at_the_fermi_level_percent": null}, "structure": {"cell": {"a": 7.716, "b": 4.459, "c": 8.313, "beta": 107.85}, "sites": [["Ba", "2m", 0.2401, 0, 0.7701], ["Ba", "2n", 0.2303, 0.5, 0.2263], ["Rh", "1a", 0, 0, 0], ["Au", "1e", 0.5, 0.5, 0], ["Cl", "1f", 0, 0.5, 0.5], ["Cl", "1g", 0.5, 0, 0.5]], "relaxed_in": "r²SCAN+rVV10", "starting_structure": "a calculated one from the Alexandria database"}, "ground_state": {"method": "r²SCAN+rVV10", "program": "our DFT code", "energy_above_hull_meV_per_atom": 42, "magnetic_order": "ferromagnetic", "kind_of_order_is_decided_in_this_method": false}, "notes_on_the_results": {"notes": ["A run for this analysis departs from the ground state's: a moment differs by 0.23 μB. So one of the two isn't converged, or they are in different states. For that reason its figures, which follow, don't count as the crystal's values. Filled states per atom, of the shells that this analysis covers, with their centre, and in brackets their mean energies around the 10% and the 90% mark: Ba 5p, 6.0 electrons at −14.22 eV (−14.50 to −13.96); Rh 4d, 9.1 electrons at −1.67 eV (−1.97 to −1.41); Au 5d, 9.8 electrons at −4.97 eV (−5.09 to −4.88); Cl 3p, 5.8 electrons at −5.89 eV (−6.32 to −5.46). Energies are from the Fermi level, and states are counted down to −12 eV, or −17 for Ba 5p and Cl 3p. A shell may have gaps between its marks, and a little weight in a distant band can pull either one far out.", "A run for this analysis departs from the ground state's: a moment differs by 0.23 μB. So one of the two isn't converged, or they are in different states. For that reason its figures, which follow, don't count as the crystal's values. States at the Fermi level, per eV and per atom of each element: Ba 5d 0.842, Rh 4d 0.108, Au 5d 0.015 and Cl 3p 0.077. So the states there are 68% Ba 5d, 2% Rh 4d, 3% Cl 3p and 26% in other orbitals. The d shell of Ba is wide enough to take in part of its neighbours' states, so its share can be too high. All the states, of both spins, per eV and atom: 0.616 at the Fermi level. Below it they average 0.540 over 0.3 eV and 0.423 over 1.5 eV, and above it 0.593 and 0.669. Within 1.5 eV of the Fermi level, and averaged over about 0.1 eV, that density is highest (2.32) at the lower end of that range. It is lowest (0.035) at −0.80 eV.", "The remaining notes are on the crystal's structure and ground state.", "The magnetic order is undecided, since no order with opposed spins was tried. DFT often gives a metal weak moments that the real one lacks, so this one's may not be real."]}, "run_times": {"this_property": ["Our DFT code, r²SCAN+rVV10 single point with density of states, 4 runs (8 atoms, 1,215-point k-mesh for the density of states, spin-polarised): from 2.1 min (200 k-points) to 5.7 min (672 k-points) on 16 vCPUs, summing to 13 min.", "Of these, the runs added for the analysis of the shells (methods run: r²SCAN+rVV10) used 2.3 vCPU-hours.", "Of these, the runs added for the analysis of the Fermi level (methods run: r²SCAN+rVV10) used 71 vCPU-minutes.", "A calculation may also rest on runs that weren't added for it."]}}